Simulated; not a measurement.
{"formula": "SnTe", "space_group": "Fm-3m", "property": "relaxed structure and ground state", "method": {"name": "r²SCANh", "program": "dft", "in_general": "The crystal is relaxed with density functional theory in a plane-wave PAW code, using r²SCANh, a hybrid of r²SCAN with a tenth of exact exchange, with spin. DFT starts from a learned potential's guess (PET-MAD or PET-OMat) where that lies near the starting structure, and from the starting structure too where the guess goes far. A few collinear magnetic orders are tried wherever a moment survives, and the relaxation keeps the starting symmetry unless such an order lowers it. All this is at 0 K, for perfectly ordered crystals, without zero-point energy, spin–orbit coupling, a Hubbard U or long-range dispersion forces. Here r²SCAN relaxes each crystal first and searches its magnetic orders. r²SCANh then relaxes it again on a coarser k-mesh, and its energy is corrected to the usual mesh by the change that r²SCAN shows between the two. That leaves an error of about 2 meV per atom in an insulator, and up to 20 in a metal. Where both functionals give a crystal no moments and a gap of over 0.15 eV, and r²SCAN shows that the coarser mesh displaces its structure, that is corrected in the same way.", "caveats": ["Spin–orbit coupling, which is left out, may narrow or close this gap. In our tests on 257 tellurides, pooled over methods from PBE and r²SCAN to hybrids and G₀W₀, it took 0.2 eV off the gap in the median, and up to 0.6."]}, "structure": {"cell": {"a": 6.37}, "sites": [["Sn", "4a", 0, 0, 0], ["Te", "4b", 0.5, 0.5, 0.5]], "relaxed_in": "r²SCANh", "starting_structure": "a measured one from the Crystallography Open Database", "before_relaxation": {"space_group": "Fm-3m", "cell": {"a": 6.32}, "sites": [["Sn", "4a", 0, 0, 0], ["Te", "4b", 0.5, 0.5, 0.5]]}}, "values": {"volume_Å3_per_atom": 32.3, "density_g_per_cm3": 6.33, "formation_energy_eV_per_atom": -0.249, "band_gap_eV": 0.4, "least_direct_gap_eV": 0.4, "magnetic_order": "none"}, "measured": ["Measured at an unlisted temperature: a = 6.320 Å (Russian Journal of Inorganic Chemistry 31, 729, 1986; COD 4031692). The relaxed volume is 2.4% larger."], "notes_on_the_results": {"notes": ["Relaxed SnTe: space group Fm-3m, 2 atoms in the primitive cell, 32.30 Å³ per atom, 6.33 g/cm³", "Neighbours: Sn has 6 Te at 3.18 Å [SnTe₆ octahedron]. Te has 6 Sn at 3.18 Å.", "Formation energy: −0.249 eV per atom, from grey Sn (space group Fd-3m) and trigonal Te (space group P3_121).", "Magnetism: no moments.", "r²SCAN had relaxed the crystal to 32.30 Å³ per atom.", "Band gap (r²SCANh): 0.40 eV, direct, at L. Spin–orbit coupling, which is left out, may narrow or close this gap. In our tests on 257 tellurides, pooled over methods from PBE and r²SCAN to hybrids and G₀W₀, it took 0.2 eV off the gap in the median, and up to 0.6. On this structure r²SCAN's gap is 0.13 eV, and direct."]}, "run_times": {"this_calculation": ["r²SCAN single point, 3 runs (2 atoms): from 2 s (5×5×5 k-mesh, spin-polarised) to 6 s (5×5×5 k-mesh) on 4 vCPUs (Intel Xeon), summing to 10 s.", "r²SCAN relaxation (2 atoms, 7×7×7 k-mesh, 4 steps): 4 s on 4 vCPUs (Intel Xeon).", "r²SCANh relaxation (2 atoms, 5×5×5 k-mesh, 2 steps): 7 s on 16 vCPUs (Intel Xeon).", "r²SCAN single point with band energies, 3 runs (2 atoms, 7×7×7 k-mesh): from 1 s (bands at 3 k-points) to 8 s (bands at 15 k-points) on 4 vCPUs (Intel Xeon), summing to 11 s.", "r²SCANh single point (2 atoms, 6×6×6 k-mesh): 21 s on 16 vCPUs (Intel Xeon).", "r²SCANh single point with band energies, 4 runs (2 atoms, 6×6×6 k-mesh): from 6 s (bands at 2 k-points) to 16 s (bands at 3 k-points) on 16 vCPUs (Intel Xeon), summing to 46 s.", "Together these used 21 vCPU-minutes."]}}